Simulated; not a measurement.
{"formula": "Zr6FeBi2", "space_group": "P-62m", "property": "relaxed structure and formation energy", "method": {"name": "r²SCAN", "program": "dft", "known_error": "On magnetic metals in our tests, it missed measured formation enthalpies by 0.08 eV per atom and volumes by 2% on average. Its competing phases and elements may have used any of our builds. Put on one zero, their energies agreed within 0.13 meV per atom in nine of ten, but about one magnetic run in fifty ended in another state."}, "notes": ["A learned potential took the relaxation's first steps, and DFT finished it. No distortion of lower symmetry was looked for, except any that an order of spins or orbitals brings, so the crystal may be unstable against one.", "The values with spin–orbit coupling rest on a further run, with no atom moved and the spins started along c. All the others leave it out. In our tests on four compounds of Pb, formation energies lay 0.12 eV per atom below measured enthalpies on average without the coupling, and 0.03 below with it.", "The hull is built from a list of measured and predicted phases of these elements, in the same method. Most of those were relaxed by a learned potential and then loosely by DFT, which in a few left the potential's cell as it was.", "In our tests the cohesive energies of 22 transition metals missed by 0.4 eV per atom on average, and a compound carries its elements' errors in proportion.", "Without spin–orbit coupling, which lowers free atoms of Tl, Pb, Bi and Po, the cohesive energy is too high.", "The states at the Fermi level are averaged over about 0.1 eV.", "A label such as Zr1 counts that element's sites, in the structure's order.", "The formation energy is relative to ω-Zr (lower in r²SCAN than its usual form), ferromagnetic bcc Fe and rhombohedral Bi.", "Our list of phases has no other structure of this formula, so none was compared.", "The relaxed crystal is itself among the listed phases, one from the Materials Project.", "r²SCAN puts the magnetic metals Cr, Fe and Co too low in energy beside many of their compounds, so one that has been made can seem unstable, most of all where that element is among its competing phases. In our tests, the formation energies of CoSb, Co₂P, Zr₂Co, HfCo₂, FeGe, FeSi and Cr₃Si lay about 0.1 to 0.2 eV per atom above measured ones, but those of Pt's alloys with Cr or Fe (CrPt₃, FePt, FePt₃ and Fe₃Pt) lay about as far below.", "r²SCAN can give a metal moments that are too large, or that the real one lacks, and can choose the wrong order."], "structure": {"cell": {"a": 7.883, "c": 3.732}, "sites": [["Zr", "3f", 0.3953, 0, 0], ["Zr", "3g", 0.7645, 0, 0.5], ["Fe", "1a", 0, 0, 0], ["Bi", "2d", "1/3", "2/3", 0.5]], "relaxed_in": "r²SCAN", "before_relaxation": {"source": "a calculated one from the Materials Project", "space_group": "P-62m", "cell": {"a": 7.936, "c": 3.648}, "sites": [["Zr", "3f", 0.3907, 0, 0], ["Zr", "3g", 0.7655, 0, 0.5], ["Fe", "1a", 0, 0, 0], ["Bi", "2d", "1/3", "2/3", 0.5]]}}, "values": {"formation_energy_eV_per_atom": -0.336, "energy_above_hull_meV_per_atom": 0, "cohesive_energy_eV_per_atom": 5.16, "band_gap_eV": 0.0, "states_at_fermi_level_per_eV_per_atom": 0.63, "unenhanced_sommerfeld_coefficient_mJ_per_K2_per_mol_of_atoms": 1.47, "density_g_per_cm3": 8.44, "volume_Å3_per_atom": 22.32, "magnetic_order": "antiferromagnetic", "kind_of_order_is_decided_in_this_method": true, "net_moment_μB_per_formula_unit": 0.0, "formation_energy_with_spin_orbit_eV_per_atom": -0.315, "band_gap_with_spin_orbit_eV": 0.0, "states_at_fermi_level_with_spin_orbit_per_eV_per_atom": 0.63, "dimensions_of_bonding": 3, "is_polar": false, "nearest_neighbours_Å": {"Zr–Fe": 2.63, "Zr–Bi": 3.06}, "neighbours": {"Zr1": "4 Bi at 3.06 Å, 1 Fe at 3.12 Å and 8 Zr (4 at 3.29, 2 at 3.46 and 2 at 3.73 Å)", "Zr2": "2 Fe at 2.63 Å (90° apart), 2 Bi at 3.09 Å and 10 Zr at 3.22 to 3.73 Å", "Fe": "9 Zr (6 at 2.63 and 3 at 3.12 Å)", "Bi": "9 Zr (6 at 3.06 and 3 at 3.09 Å)"}, "shortest_distances_of_other_pairs_Å": {"Fe–Fe": 3.73, "Bi–Bi": 3.73}, "lowest_mixture_of_other_formulas": [{"formula": "Zr3Bi", "space_group": "I-4", "share_of_atoms": 0.667, "formation_energy_eV_per_atom": -0.324, "structure_is_from": "the Materials Project"}, {"formula": "Zr2Bi", "space_group": "I4/mmm", "share_of_atoms": 0.167, "formation_energy_eV_per_atom": -0.416, "structure_is_by_analogy": true}, {"formula": "ZrFe2", "space_group": "Fd-3m", "share_of_atoms": 0.167, "formation_energy_eV_per_atom": -0.199, "structure_is_from": "the Materials Project"}], "energy_above_that_mixture_meV_per_atom": -18}, "run_times": {"relaxation_and_ground_state": ["r²SCAN single point, 13 runs (9 atoms): from 11 s (250 k-points, light settings) to 82 s (637 k-points, spin-polarised) on 4 vCPUs, summing to 7.2 min.", "r²SCAN single point, 8 runs (spin-polarised, light settings): from 23 s (18 atoms, 5×5×5 k-mesh) to 2.5 min (36 atoms, 120 k-points) on 16 vCPUs (AMD EPYC), summing to 7.3 min.", "r²SCAN single point (36 atoms, 144 k-points, spin-polarised, light settings): 7 s on one H100 GPU.", "r²SCAN relaxation (9 atoms, 250 k-points, spin-polarised, 6 steps): 71 s on 4 vCPUs (Intel Xeon 6975P-C).", "r²SCAN single point (36 atoms, 156 k-points, spin-polarised): 2.3 min on 16 vCPUs (AMD EPYC).", "r²SCAN single point (18 atoms, 312 k-points, spin-polarised): 6.1 min on 4 vCPUs (Intel Xeon Platinum 8375C).", "r²SCAN single point with band energies (18 atoms, 312 k-points, bands at 124 k-points, spin-polarised): 78 s on 16 vCPUs (AMD EPYC).", "r²SCAN single point with density of states (18 atoms, 64 k-points, 512-point k-mesh for the density of states, spin-polarised): 2.2 min on 4 vCPUs (Intel Xeon 6975P-C).", "r²SCAN+SOC single point with density of states (18 atoms, 64 k-points, 512-point k-mesh for the density of states): 90 s on 16 vCPUs (AMD EPYC).", "Together these used 4.4 vCPU-hours and 7 s of an H100."]}}